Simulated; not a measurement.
{"formula": "Mn2FeCo2IrAl2", "space_group": "P-4m2", "property": "magnetic moments under pressure", "method": {"name": "r²SCAN, from cells of slightly less and more volume with the shape and atoms relaxed, at 0 K", "program": "dft", "known_error": "In our tests of r²SCAN on three strongly magnetic metals, the net moment's fall with pressure was within 12% of the measured one in two of them, but three times too small in YFe₂, and in 29 crystals whose d ln m/d ln V was 1 or more, another meta-GGA found no magnetic order in half, and typically differed by a factor of two in the rest."}, "notes": ["The values leave out spin–orbit coupling.", "The remaining notes are on the crystal's structure and ground state.", "r²SCAN puts the magnetic metals Cr, Fe and Co too low in energy beside many of their compounds, so one that has been made can seem unstable, most of all where that element is among its competing phases.", "r²SCAN can give a metal moments that are too large, or that the real one lacks, and can choose the wrong order."], "structure": {"cell": {"a": 4.12, "c": 5.847}, "sites": [["Mn", "2g", 0, 0.5, 0.2414], ["Fe", "1a", 0, 0, 0], ["Co", "1b", 0.5, 0.5, 0], ["Co", "1d", 0, 0, 0.5], ["Ir", "1c", 0.5, 0.5, 0.5], ["Al", "2g", 0, 0.5, 0.7498]], "relaxed_in": "r²SCAN", "starting_structure": "a calculated one from the Open Quantum Materials Database"}, "values": {"log_moment_slope_with_log_volume": 1.21, "hydrostatic_bulk_modulus_GPa": 162}, "ground_state": {"method": "r²SCAN", "program": "dft", "energy_above_hull_meV_per_atom": 129, "magnetic_order": "ferrimagnetic"}, "notes_on_the_results": {"notes": ["With 2% less and more volume (steps of 0.02 in ln V), and the shape and atoms relaxed, in the same magnetic order, the pressure changes by +3.41 and −3.08 GPa, which is a bulk modulus of 162 GPa. Each 1% of volume changes a by 0.34% and c by 0.32%.", "The integral of the spin density's size, which is 1.51 μB per atom, changes by −2.44% when squeezed and by +2.41% when stretched, so d ln m/d ln V is 1.21. The net moment changes by −0.005 and +0.008 μB per formula unit."]}, "run_times": {"this_property": ["r²SCAN relaxation in a fixed cell, 5 runs (8 atoms, 864 k-points, spin-polarised): from 17 s (1 step) to 36 s (4 steps) on 16 vCPUs (Intel Xeon), summing to 2.2 min."]}}